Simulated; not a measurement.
{"formula": "Hf4CoCu", "space_group": "P4/mmm", "property": "magnetic ground state among collinear orders", "method": {"name": "r²SCAN", "program": "dft", "known_error": "On metals of V to Ni other than oxides and halides in our tests, it told rightly whether a magnet has a net moment or is an antiferromagnet in 82 of 96, made strong magnets' net moments 14% too large on average, and gave moments to 13 of 22 that have no magnetic order. Its competing phases and elements may have used any of our builds. Put on one zero, their energies agreed within 0.13 meV per atom in nine of ten, but about one magnetic run in fifty ended in another state."}, "notes": ["The moments are spins alone, and a site's is that within a sphere whose radius is about 0.4 of its atom's shortest bond.", "A label such as Hf2 counts that element's sites, in the structure's order.", "The values with spin–orbit coupling rest on a further run, with no atom moved and the spins started along c. All the others leave it out.", "Moments that are too large can reverse the polarisation's sign, as they do in iron.", "r²SCAN puts the magnetic metals Cr, Fe and Co too low in energy beside many of their compounds, so one that has been made can seem unstable, most of all where that element is among its competing phases.", "In our tests r²SCAN made most magnetic metals' net moments too large, a few by over half. A weak moment can be several times too large, and even a large one may not be real."], "caution": "Some of these results are doubtful; see the notes after them.", "values": {"magnetic_order": "ferromagnetic", "kind_of_order_is_decided_in_this_method": true, "net_moment_μB_per_formula_unit": 1.2, "magnetisation_T": 0.13, "site_moments_μB": {"Hf2": -0.06, "Co": 1.46}, "spin_polarisation_at_fermi_level_percent": -26, "with_spin_orbit": {"sizes_of_spin_moments_μB": {"Co": 1.45}, "net_spin_moment_μB_per_formula_unit": 1.14}, "without_it_on_the_same_k_points": {"sizes_of_spin_moments_μB": {"Co": 1.45}, "net_spin_moment_μB_per_formula_unit": 1.14}, "list_of_orders": [{"order": "parallel spins", "energy_meV_per_magnetic_atom": 0}, {"order": "spins opposed in none of the Co–Co pairs at 3.17 Å, none at 4.48 Å and all at 10.90 Å", "energy_meV_per_magnetic_atom": 3.6}, {"order": "spins opposed in 1/4 of the Co–Co pairs at 3.17 Å, half at 4.48 Å and none at 10.90 Å", "energy_meV_per_magnetic_atom": 25}, {"order": "spins opposed in half of the Co–Co pairs at 3.17 Å, all at 4.48 Å and all at 10.90 Å", "energy_meV_per_magnetic_atom": 47}, {"order": "spins opposed in all of the Co–Co pairs at 3.17 Å, none at 4.48 Å and none at 10.90 Å", "energy_meV_per_magnetic_atom": 91}]}, "structure": {"cell": {"a": 3.164, "c": 10.918}, "sites": [["Hf", "2g", 0, 0, 0.3409], ["Hf", "2h", 0.5, 0.5, 0.1483], ["Co", "1a", 0, 0, 0], ["Cu", "1d", 0.5, 0.5, 0.5]], "relaxed_in": "r²SCAN", "starting_structure": "a calculated one from the Alexandria database"}, "ground_state": {"method": "r²SCAN", "program": "dft", "energy_above_hull_meV_per_atom": 27}, "notes_on_the_results": {"notes": ["By their coarse meshes of k-points, the list's energies can be several meV off.", "The polarisation is averaged over about 0.1 eV, and is negative since it favours the minority spin.", "This is the lowest state found from nine collinear starts. The list's distances and energies, per Co, are from rougher runs with fewer k-points, on the structure relaxed from parallel spins. With the two compared states relaxed and with the full k-points, the best other state lies 5.2 meV per Co higher. The list leaves out further states, from +48 up."]}}